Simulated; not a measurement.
{"material": "amorphous Ge₂₀Te₈₀", "family": "selector and phase-change alloys", "design": {"base": "Te", "second": "Ge", "second_percent": 20, "third": null, "third_percent": 0, "fourth": null, "fourth_percent": 0}, "nominal_atomic_percent": {"Ge": 20.0, "Te": 80.0}, "method": "One cell of this glass, which learned potentials quenched from the melt and DFT then relaxed. One cell's values scatter about the glass's. The melts were cooled under a load, which was chosen to bring six trial glasses near their measured densities. So fast a quench leaves more disorder than a real glass has, and the composition may really crystallise or unmix. VASP then calculated the cells in r²SCAN+rVV10 at one k-point, without spin. A cell counts as relaxed if no force is over 0.15 eV/Å. A learned potential proposes how the ions follow a strain or a field, and directions in which it slides are pinned. That can leave one cell's modulus a fifth too high. The moduli are Voigt's averages, an upper bound. Neighbours are counted within 0.4 Å of the sum of their covalent radii but not across four-membered rings, and their means are over the atoms. The mean bond length averages each kind of bond's median. The formation energy is from the elements' crystals and molecules, whose runs had their own cutoff and k-meshes, with no correction. The electrons' responses are plain r²SCAN's. The spectrum is of independent electrons on a finer mesh, with the empty bands raised by HSE06's shift. Tauc's line is fitted where α is 100,000 to 400,000 per cm. The index is at 1550 nm, from that spectrum alone. The index leaves out the defects' absorption, below the Tauc gap or under 0.25 eV in r²SCAN. A nearly gapless cell's index can be a fifth from the others'.", "check_against_measurements": {"summary": "Against measurements on chalcogenide films and glasses, this method's mean error, and its root-mean-square error in a change, were: density 3% low and 4% (32 cases, and 1 with no value); Young's modulus 14% low and 20% (32 cases); index 7% high and 11% (18 cases); dielectric constant κ 4% high and 24% (8 cases, and 2 with no value); Tauc gap 22% low and 29% (27 cases). Over amorphous materials of all sorts, they were 1% high and 2% for 50 bond lengths, and 1% high and 13% for 53 coordination numbers. Between like materials the Tauc gap did no better than predicting no change. There were too few cases to judge dielectric constant κ. No formation energy or thermal conductivity was compared.", "properties": {"density": {"bar": "met", "least_change_taken_as_resolved": "10%"}, "Young's modulus": {"bar": "missed, with an error in a change of 20%, against a bar of 13% and 44% for predicting no change", "least_change_taken_as_resolved": "22%"}, "refractive index": {"bar": "missed, with an error in a change of 11%, against a bar of 3.5% and 22% for predicting no change", "least_change_taken_as_resolved": "13%"}, "mean bond length": {"bar": "missed, with an error in a change of 2.7% among films, against a bar of 2% and 22% for predicting no change", "least_change_taken_as_resolved": "4%"}, "mean coordination number": {"bar": "missed, with an error in a change of 13% (15% among films), against a bar of 10% and 69% for predicting no change", "least_change_taken_as_resolved": "17%"}}, "failed": {"Tauc gap, between like materials": "an error in a change of 29%, against a bar of 9% and 24% for predicting no change"}}, "atoms_in_the_cell": {"Ge": 20, "Te": 80}, "density_g_per_cm3": 5.447, "youngs_modulus_gpa": 21.233, "mean_coordination": 2.52, "mean_bond_length_angstrom": 2.715, "formation_energy_ev_per_atom": 0.075, "bulk_modulus_gpa": 14.978, "shear_modulus_gpa": 8.401, "failures": [], "structure_from_the_learned_potential": {"cubic_cell_side_angstrom": 15.114, "positions_angstrom": {"Ge": [[10.282, 12.521, 9.112], [9.561, 14.592, 6.104], [8.54, 7.246, 0.201], [13.869, 5.262, 8.487], [12.14, 6.901, 1.122], [5.479, 2.362, 12.226], [14.91, 10.949, 14.057], [10.236, 9.743, 2.528], [14.025, 11.415, 2.782], [6.847, 7.182, 9.544], [5.502, 12.189, 0.131], [4.303, 0.525, 0.34], [10.809, 10.939, 5.81], [5.302, 8.424, 6.013], [7.632, 1.892, 4.364], [12.099, 4.478, 0.522], [0.427, 3.289, 10.67], [11.837, 8.622, 14.302], [0.436, 8.068, 0.863], [4.786, 10.339, 9.057]], "Te": [[5.413, 6.083, 12.829], [1.402, 3.726, 4.526], [8.224, 14.507, 3.848], [14.415, 7.961, 13.601], [13.863, 11.425, 11.133], [12.567, 4.272, 13.066], [8.403, 0.537, 10.388], [7.343, 4.553, 9.743], [10.039, 2.133, 12.003], [6.226, 6.006, 0.526], [7.873, 13.209, 15.07], [10.228, 1.894, 6.954], [2.755, 6.854, 0.78], [7.094, 4.838, 6.835], [6.662, 1.859, 6.861], [14.038, 14.212, 2.176], [9.871, 6.931, 2.531], [11.255, 9.962, 11.67], [3.496, 6.657, 6.807], [1.356, 9.165, 5.573], [5.895, 2.88, 2.774], [6.915, 0.673, 0.783], [7.552, 3.85, 12.848], [0.864, 3.509, 1.81], [15.096, 12.261, 7.479], [4.231, 7.79, 9.586], [12.476, 0.549, 11.42], [10.979, 10.138, 8.294], [3.149, 12.029, 10.158], [11.221, 6.967, 6.046], [4.002, 1.536, 6.191], [5.574, 9.86, 14.159], [3.07, 5.913, 3.997], [9.745, 3.406, 0.987], [3.707, 2.68, 14.138], [3.767, 14.177, 8.13], [1.049, 14.794, 7.85], [13.388, 2.751, 2.02], [4.468, 14.147, 3.922], [0.001, 3.155, 13.248], [8.184, 8.551, 11.336], [13.462, 5.339, 5.87], [0.096, 13.921, 13.993], [11.859, 13.38, 5.77], [1.176, 10.524, 1.468], [2.808, 7.297, 13.124], [2.637, 0.376, 2.399], [4.766, 10.89, 6.526], [6.724, 5.676, 3.49], [9.935, 3.092, 4.437], [12.125, 14.396, 8.825], [12.228, 6.763, 9.846], [13.491, 2.75, 9.136], [0.96, 11.919, 4.925], [8.479, 9.851, 0.12], [6.137, 14.964, 11.873], [1.126, 5.566, 9.536], [2.328, 1.561, 10.352], [14.473, 8.892, 7.443], [0.603, 13.873, 11.248], [4.725, 11.71, 2.581], [9.809, 12.387, 11.697], [7.656, 7.818, 7.064], [3.033, 10.124, 12.652], [10.2, 5.583, 8.383], [7.036, 10.906, 10.249], [8.13, 13.166, 7.756], [9.881, 6.368, 13.251], [12.502, 9.463, 4.472], [5.503, 8.282, 3.451], [14.173, 7.021, 2.775], [15.106, 0.033, 4.537], [12.491, 11.101, 0.349], [0.102, 9.138, 10.18], [10.63, 0.829, 0.202], [11.182, 14.552, 2.585], [12.388, 13.576, 13.345], [4.439, 3.366, 10.012], [3.79, 13.619, 13.864], [8.608, 10.667, 4.476]]}}, "structure_relaxed_by_dft": {"cubic_cell_side_angstrom": 15.262, "positions_angstrom": {"Ge": [[10.49, 12.635, 9.299], [9.726, 14.745, 6.272], [8.311, 7.276, 0.442], [14.165, 5.381, 8.707], [11.947, 6.711, 1.205], [5.511, 2.378, 12.324], [13.855, 10.878, 13.394], [10.23, 9.703, 2.63], [13.933, 11.61, 2.727], [7.038, 7.28, 9.587], [5.344, 12.23, 0.045], [4.31, 0.536, 0.297], [11.009, 11.103, 5.932], [5.501, 8.699, 6.164], [7.761, 1.934, 4.433], [12.149, 4.269, 0.696], [0.541, 3.426, 10.938], [11.44, 8.533, 14.698], [15.25, 8.22, 0.75], [4.967, 10.608, 9.199]], "Te": [[5.52, 5.958, 12.986], [1.861, 3.899, 4.259], [8.229, 14.624, 4.092], [13.937, 7.89, 13.714], [14.524, 11.686, 10.515], [12.685, 4.077, 13.375], [8.445, 0.856, 10.348], [7.499, 4.641, 9.743], [10.378, 1.985, 12.034], [6.002, 5.979, 0.531], [7.709, 13.252, 15.158], [10.38, 1.945, 7.049], [2.4, 7.17, 0.596], [7.278, 4.934, 6.863], [6.819, 2.006, 6.945], [14.003, 14.395, 2.217], [9.704, 6.861, 2.746], [11.57, 10.086, 12.025], [3.744, 6.938, 7.032], [1.361, 9.358, 5.276], [5.964, 2.794, 2.838], [6.903, 0.554, 0.831], [7.541, 3.998, 12.836], [0.895, 3.766, 1.588], [0.45, 12.304, 7.473], [4.428, 7.979, 9.69], [12.669, 0.376, 11.556], [11.233, 10.281, 8.416], [3.542, 12.409, 10.326], [11.529, 6.814, 6.079], [4.247, 1.42, 6.112], [5.466, 9.929, 14.139], [3.436, 6.167, 4.006], [9.762, 3.212, 1.02], [3.738, 2.729, 14.257], [4.009, 14.475, 8.273], [1.244, 14.878, 7.817], [13.69, 2.68, 2.155], [4.434, 14.169, 3.8], [0.055, 3.147, 13.538], [8.221, 8.655, 11.429], [13.869, 5.378, 6.059], [0.456, 13.69, 14.149], [12.037, 13.537, 5.853], [0.794, 10.582, 1.505], [2.485, 7.355, 13.142], [2.66, 0.386, 2.35], [4.892, 11.158, 6.665], [6.315, 5.742, 3.605], [10.141, 3.003, 4.477], [12.326, 14.535, 8.94], [12.492, 6.964, 9.925], [13.678, 2.944, 9.49], [0.891, 12.137, 4.669], [8.229, 9.874, 0.442], [6.382, 15.19, 11.949], [1.285, 5.672, 9.744], [2.355, 1.641, 10.422], [14.862, 9.011, 7.365], [0.597, 14.018, 11.397], [4.354, 11.748, 2.397], [10.094, 12.421, 11.902], [7.862, 8.004, 7.173], [2.921, 10.055, 12.688], [10.496, 5.737, 8.453], [7.254, 11.069, 10.381], [8.35, 13.188, 7.852], [9.832, 6.455, 13.708], [12.656, 9.672, 4.456], [5.726, 8.59, 3.606], [14.048, 7.076, 2.761], [15.194, 15.162, 4.569], [12.187, 11.289, 0.532], [0.715, 9.316, 9.944], [10.609, 0.655, 0.318], [11.17, 14.68, 2.755], [12.831, 13.57, 13.984], [4.521, 3.349, 10.059], [3.818, 13.841, 13.862], [8.773, 10.798, 4.626]]}}, "run_times": ["melt and quench on a learned NEP in LAMMPS, and an anneal on PET-MAD-S 1.6, 6 runs (100 atoms): 1,069 to 1,105 s each on 4 vCPUs (AMD EPYC).", "r²SCAN+rVV10 relaxation in VASP, 6 runs (100 atoms): 1,199 to 2,163 s each on 16 vCPUs (AMD EPYC, Intel Xeon).", "r²SCAN response to a field in VASP, with no result, 3 runs: 84 to 145 s each on 16 vCPUs (Intel Xeon).", "r²SCAN+rVV10 elastic constants in VASP, 6 runs (100 atoms): 1,219 to 1,689 s each on 16 vCPUs (AMD EPYC, Intel Xeon).", "HSE06 levels in VASP, 4 runs (100 atoms): 248 to 299 s each on 16 vCPUs (AMD EPYC, Intel Xeon).", "r²SCAN optical spectrum in VASP, 4 runs (100 atoms): 468 to 819 s each on 16 vCPUs (AMD EPYC, Intel Xeon).", "r²SCAN response to a field in VASP (100 atoms): 2,135 s on 16 vCPUs (Intel Xeon).", "r²SCAN+rVV10 force constants in VASP (100 atoms): 508 s on 16 vCPUs (Intel Xeon)."]}